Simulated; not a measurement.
{"formula": "BaCa3Pt", "space_group": "Pm-3m", "property": "magnetic moments under pressure", "method": {"name": "r²SCAN, from cells of slightly less and more volume with the shape and atoms relaxed, at 0 K", "program": "dft", "known_error": "In our tests of r²SCAN on three strongly magnetic metals, the net moment's fall with pressure was within 12% of the measured one in two of them, but three times too small in YFe₂, and in 29 crystals whose d ln m/d ln V was 1 or more, another meta-GGA found no magnetic order in half, and typically differed by a factor of two in the rest."}, "notes": ["The values leave out spin–orbit coupling.", "The remaining notes are on the crystal's structure and ground state.", "r²SCAN can give a metal moments that are too large, or that the real one lacks, and can choose the wrong order."], "values": {"log_moment_slope_with_log_volume": 0.3, "hydrostatic_bulk_modulus_GPa": 28.1}, "structure": {"cell": {"a": 5.76}, "sites": [["Ba", "1a", 0, 0, 0], ["Ca", "3c", 0, 0.5, 0.5], ["Pt", "1b", 0.5, 0.5, 0.5]], "relaxed_in": "r²SCAN", "starting_structure": "a calculated one from the Alexandria database"}, "ground_state": {"method": "r²SCAN", "program": "dft", "energy_above_hull_meV_per_atom": 32, "magnetic_order": "ferromagnetic"}, "notes_on_the_results": {"notes": ["With 2% less and more volume (steps of 0.02 in ln V), and the shape and atoms relaxed, in the same magnetic order, the pressure changes by +0.58 and −0.54 GPa, which is a bulk modulus of 28.1 GPa.", "The integral of the spin density's size, which is 0.33 μB per atom, changes by −0.70% when squeezed and by +0.49% when stretched, so d ln m/d ln V is 0.30. The net moment changes by −0.001 and 0.000 μB per formula unit."]}, "run_times": {"this_property": ["r²SCAN relaxation in a fixed cell, 3 runs (5 atoms, 500 k-points, spin-polarised, 1 step): 8 to 22 s each on 16 vCPUs (Intel Xeon), summing to 42 s."]}}